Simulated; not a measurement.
{"formula": "NaCeP2Se6", "space_group": "P2_1/c", "property": "relaxed structure and ground state", "method": {"name": "MS2", "program": "VASP 6.6.1", "in_general": "The crystal is relaxed with density functional theory in VASP, a plane-wave PAW code, using MS2, a meta-GGA functional, with spin. DFT starts from a learned potential's guess (PET-MAD or PET-OMat) where that lies near the starting structure, and from the starting structure too where the guess goes far. A few collinear magnetic orders are tried wherever a moment survives, and the relaxation keeps the starting symmetry unless such an order lowers it. All this is at 0 K, for perfectly ordered crystals, without zero-point energy, spin–orbit coupling, a Hubbard U or long-range dispersion forces. VASP gives the energies, forces and stresses, and our own optimiser moves the atoms and the cell, with the stress corrected for the finite cutoff. In our tests, runs on one structure settled in states up to 0.17 eV per atom apart, and volumes were up to 8% too small."}, "notes": ["Ce's 4f electrons are in the valence. Functionals often place such levels poorly, and we haven't tested MS2 on them."], "caution": "Some of these results are doubtful; see the notes after them.", "structure": {"cell": {"a": 12.386, "b": 7.717, "c": 11.752, "beta": 113.16}, "sites": [["Na", "4e", 0.1486, 0.1074, 0.365], ["Ce", "4e", 0.3443, 0.6062, 0.5833], ["P", "4e", 0.1975, 0.6114, 0.2386], ["P", "4e", 0.3205, 0.0963, 0.7413], ["Se", "4e", 0.0949, 0.5028, 0.3348], ["Se", "4e", 0.1189, 0.7029, 0.0476], ["Se", "4e", 0.2076, 0.2108, 0.1152], ["Se", "4e", 0.3116, 0.6807, 0.8472], ["Se", "4e", 0.408, 0.1939, 0.9314], ["Se", "4e", 0.4493, 0.5301, 0.1814]], "relaxed_in": "MS2", "starting_structure": "a measured one from the Crystallography Open Database", "before_relaxation": {"space_group": "P2_1/c", "cell": {"a": 12.142, "b": 7.698, "c": 11.74, "beta": 111.55}, "sites": [["Na", "4e", 0.1402, 0.1071, 0.3767], ["Ce", "4e", 0.3431, 0.6059, 0.5885], ["P", "4e", 0.1934, 0.6123, 0.249], ["P", "4e", 0.3186, 0.0991, 0.7478], ["Se", "4e", 0.0863, 0.5017, 0.3432], ["Se", "4e", 0.1132, 0.7015, 0.0594], ["Se", "4e", 0.2031, 0.2074, 0.1269], ["Se", "4e", 0.3101, 0.6794, 0.8541], ["Se", "4e", 0.4062, 0.1951, 0.9365], ["Se", "4e", 0.4485, 0.5257, 0.182]]}}, "values": {"volume_Å3_per_atom": 25.82, "density_g_per_cm3": 4.49, "formation_energy_eV_per_atom": -0.839, "band_gap_eV": 1.01, "least_direct_gap_eV": 1.01, "magnetic_order": "ferromagnetic", "net_spin_moment_μB_per_formula_unit": 1.0, "largest_atomic_spin_moment_μB": 1.0}, "measured": ["Measured at an unlisted temperature: a = 12.142 Å, b = 7.698 Å, c = 11.740 Å and β = 111.55° (Aitken et al., Inorganic Chemistry, 2001; COD 4317421). The relaxed volume is 1.2% larger. In the measured cell, the relaxed fractional coordinates put every atom within 0.20 Å of its measured place."], "notes_on_the_results": {"notes": ["Relaxed NaCeP₂Se₆: space group P2_1/c, 40 atoms in the primitive cell, 25.82 Å³ per atom, 4.49 g/cm³", "Neighbours: Na has 7 Se at 3.06 to 3.39 Å [1 more Se at 3.91 Å]. Ce has 9 Se at 3.04 to 3.41 Å. P1 and P2 have 3 Se at 2.17 to 2.21 Å and 1 P at 2.20 Å. Se1 and Se3 have 1 P at 2.17 to 2.18 Å, 2 Na at 3.07 to 3.39 Å and 1 Ce at 3.08 to 3.41 Å. Se2 has 1 P at 2.18 Å, 1 Ce at 3.04 Å and 1 Na at 3.33 Å. Se4 and Se5 have 1 P at 2.19 to 2.20 Å, 1 Na at 3.06 to 3.36 Å and 2 Ce at 3.11 to 3.33 Å. Se6 has 1 P at 2.21 Å and 2 Ce at 3.12 Å. The shortest Ce–P distance is 3.73 Å and Na–P 3.78 Å.", "Formation energy: −0.839 eV per atom, from bcc Na (space group Im-3m), fcc Ce (space group Fm-3m), black P (space group Cmce; measured enthalpies usually start from red P or else from white P, which lies higher) and trigonal Se (space group P3_121).", "Magnetism: undecided, since the states that were compared may fill their orbitals differently. The results here are for the one that ends lowest, which is ferromagnetic, with a net moment of 1.00 μB per formula unit (μ₀M = 0.045 T). The pairs that Se bridges at over 140° are Ce–Se–Ce at 6.28 Å (154°). The moments within atomic spheres, whose radii are about 0.4 of each atom's shortest bond and so grow with it, are Ce 1.00 μB.", "This is the lowest state found from six collinear starts. On the structure to which parallel spins first relaxed, rougher runs with fewer k-points give the states these energies in meV per Ce, by the share of Ce–Ce pairs that are opposed: none at 5.26 Å, all at 5.82 Å, all at 6.34 Å and all at 8.36 Å, −35; none at 5.26 Å, all at 5.82 Å, all at 6.34 Å and none at 8.36 Å, −2.1; all at 5.26 Å, none at 5.82 Å, all at 6.34 Å and all at 8.36 Å, −1.1; parallel, 0. With the full k-points, the best other state lies 21 meV per Ce higher. The list leaves out further states, from +64 up.", "The rougher runs and the final ones disagree by far more than their k-points explain, so they probably reached different fillings of the orbitals. So the differences from parallel spins in the list aren't couplings of the spins and aren't counted as such, and the order is in doubt.", "Band gap (MS2): 1.01 eV, direct, at a point near k = (0.52, 0.39, −0.4). Both edges belong to the majority spin. The valence bands are as high at a point near k = (0.32, 0, 0.27), to within 0.01 eV. The conduction bands are as low at the zone-boundary point k = (0.5, 0.5, −0.5), to within 0.01 eV. Here k is in the reciprocal axes of the conventional cell."], "on_the_method": {"caveats": ["The rougher runs and the final ones disagree by far more than their k-points explain, so they probably reached different fillings of the orbitals. So the differences from parallel spins in the list aren't couplings of the spins and aren't counted as such, and the order is in doubt."]}}, "run_times": {"this_calculation": ["The learned potential PET-MAD, first guess at the structure, which DFT may not use (40 atoms): 13 s on 4 vCPUs (Intel Xeon).", "VASP, MS2 single point, 9 runs: from 19 min (40 atoms, 9 k-points, spin-polarised, light settings) to 2.4 h (80 atoms, 4 k-points, spin-polarised, light settings) on 16 vCPUs, summing to 9.4 h.", "VASP, MS2 single point, 2 runs (80 atoms, 12 k-points, spin-polarised): 2.0 to 3.7 h each on 32 vCPUs (AMD EPYC).", "The learned potential PET-OMat, finite-difference Hessian to precondition DFT's relaxation, 3 runs: from 13 s (40 atoms) to 18 s (80 atoms) on 4 vCPUs (AMD EPYC), summing to 46 s.", "VASP, MS2 relaxation, 2 runs (40 atoms, spin-polarised): 4.5 h (24 k-points, 4 steps) and 6.3 h (12 k-points, 8 steps) on 32 vCPUs (AMD EPYC).", "VASP, MS2 relaxation, unfinished, 2 runs (80 atoms, 4 k-points, spin-polarised): 5.0 to 10 h each on 32 vCPUs (AMD EPYC).", "VASP, MS2 single point with band energies (40 atoms, 24 k-points, bands at 91 k-points, spin-polarised): 2.3 h on 32 vCPUs (AMD EPYC).", "Together these used 1232 vCPU-hours."]}}